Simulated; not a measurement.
{"title": "the dangling bond of (*Si)(*SiH)₂Si• taking F from CH₂F₂, on Si(110), with one H on each top Si atom", "sort": "a dangling bond's halogenation", "process": "chemical etching, by neutral molecules or atoms in a vacuum, with no ions, light or solvent", "equation": "(*Si)(*SiH)₂Si• + CH₂F₂(g) → (*Si)(*SiH)₂SiF + CH₂F(g)", "notation": "A star marks an atom that is bound to the rest of the solid, a dot a dangling bond, and (g) one molecule or atom in the gas.", "surface": "Si(110), with one H on each top Si atom. On the reacting Si atom, H was taken off, which leaves a dangling bond.", "molecules": ["CH₂F₂, difluoromethane"], "series": [{"series": "A dangling bond takes a halogen from a molecule (the surface: Si(110), with one H on each top Si atom; the site: 1; the atom's end groups: none; the atom's bonds to the solid: 3)", "what_changes": "the etchant", "here": "CH₂F₂"}, {"series": "A dangling bond takes a halogen from a molecule (the etchant: CH₂F₂; the atom's end groups: none; the atom's bonds to the solid: 3)", "what_changes": "the surface and its site", "here": "Si(110), with one H on each top Si atom; site 1; (*Si)(*SiH)₂Si"}], "method": {"slab": "The slab was cut from the bulk crystal, with 5 atomic layers and an H-capped back. The lowest layer and its H are held. For this record DFT relaxed all but the 24 held atoms of the slab's 83 (Si₆₀H₂₃), in a periodic cell of 11.53 by 10.87 Å at 90° (1.25 nm²) that is 27.5 Å high. The cell's sides and the held atoms' places were set beforehand, with our DFT code, another plane-wave PAW code.", "dft": "Plane-wave PAW DFT in VASP 6.6.1, with a cutoff of 500 eV, a 2×2 mesh of k-points shifted from Γ by 0.5 and 0.5 of a step, Gaussian smearing of 0.01 eV and a dipole correction. Each gas is one molecule in a box, at the same cutoff. The PAW datasets are VASP's C_GW_new, F_GW_new, H_GW and Si, whose projectors are applied in real space on slabs. Structures were converged on r²SCAN+rVV10's own forces, to 0.03 eV/Å unless a doubt says otherwise, by our optimiser, in which a learned potential only chooses the next point. Each energy is then a single point from a fresh start, with its total moment held at a whole number. Where a closed shell on a slab had orbitals that polarise easily, or a narrow gap, a start with opposed moments was tried too, and a triplet if that won, if the gap was narrow or, in r²SCAN+rVV10, if one atom had filled and empty levels close together. A molecule with a small gap was tried at other total moments. Other methods began from r²SCAN+rVV10's moments, and on a slab kept an open shell's total. The lowest state is given, and that search can miss a lower one. The values in HSE06-D3(BJ), rev-vdW-DF2 and RPBE are such single points on r²SCAN+rVV10's structures, and not those methods' own minima or saddles. RPBE has no dispersion term, so can put a state that dispersion binds, as it does a large adsorbed molecule, far too high. Short launches in RPBE start each run, seed its spins, and print the charges of r²SCAN+rVV10's orbitals, which they then hold still. Their energies and forces, of which VASP can warn, aren't used. HSE06's exact exchange is on VASP's coarser grid (PRECFOCK = Fast), which by an estimate puts about 1% of such cases off by 0.02 to 0.05 eV, or over 10% of a small value.", "search": "Paths were searched with the potential PET-MAD (PET-MAD-S 1.6, learned from r²SCAN without spin), with D3(BJ) added. From 1 choice of reacting atoms it relaxed 112 poses with the bonds half made, tried to climb from 17 of them to saddles, and drove the bonds from 10 other starts, and found 12 paths, repeats included. 2 of the lowest paths were then tried in DFT. The record gives one that runs downhill from the gas if there is one, and otherwise the lowest, preferring those without side reactions. Each saddle has a negative curvature in DFT, and was followed down on both sides. A lower path, or another reaction altogether, may exist. Any barrier between the gas and the path's start wasn't searched for in DFT. Beside those counts, a second search from 40 new starts, with another learned potential, offered DFT one further path. The path that is given came from it. The lowest product was also sought by a second search, from new starts.", "clusters": "A value “on a cluster” is the slab's in HSE06-D3(BJ), plus the named method's less HSE06-D3(BJ)'s on CH11F2Si4, which is cut from each structure around the reacting atoms, with H on its 7 cut bonds. A gas is its own cluster. Those runs are PySCF's, all-electron and scalar-relativistic (X2C), with density fitting and no counterpoise correction. The functionals are in x2c-TZVPPall with added diffuse functions, and the VV10 and rVV10 terms are evaluated on densities that were converged without them. CCSD(T) is on restricted Hartree–Fock orbitals in x2c-TZVPPall, with a frozen core, and without the empty natural orbitals that MP2 and HSE06 hardly fill. MP2 adds those orbitals and the step to x2c-QZVPPall with diffuse functions, without extrapolating. Whatever the cluster leaves out, such as most of a molecule's binding by dispersion, stays the hybrid's. As a test of the cut, the change from r²SCAN+rVV10 to HSE06-D3(BJ) in the barrier differs by 0.04 eV between cluster and slab, or 4% of that value. In six steps of deposition, ωB97M-V's values on a cluster lay a mean 0.07 eV (6%) from its values on the whole slab in our DFT code, mostly binding more, and 0.19 eV (25%) for one adsorption.", "zero_point_terms": "They are harmonic, from the vibrations of 11 atoms at and around the reacting bonds, with all the others held. DFT's are from central differences of 0.03 Å, which soften the turning of an X–H, so that a free H₂'s or HF's reads up to about 200i cm⁻¹. "}, "known_errors": ["For five abstractions of H from silanes and germane by H or Br atoms in the gas, whose measured activation energies are 0.03 to 0.22 eV, r²SCAN+rVV10 and HSE06-D3(BJ) gave no barrier, and CCSD(T) on r²SCAN+rVV10's paths was 67% too low, so all missed our mark. These checks, and any counts of repeated searches, are from calculations in our DFT code, another code. The quickest 26 of 28 steps that were searched afresh in both codes had the same sort of outcome, though in one a search found only a part of the path. Their r²SCAN+rVV10 barriers and other energies differed by a mean 0.018 eV (under 2%), and by at most 0.05 eV but for two reaction energies (0.13 and 0.28 eV), whose searches probably found different products. The other 2 weren't compared.", "In a random 44 steps with a whole barrier, a harder search from another seed moved that by a mean 0.04 eV (3%), and lowered no highest saddle by over 0.05 eV, but in two it found only a barrier 0.3 or 0.5 eV (5 or 48%) higher. Of eight with a partial or stray path, it lowered one by 1.05 eV (75% of those barriers' mean). Of 11 with no barrier, it gave a saddle in one. ", "Energies are electronic ones, extrapolated to no smearing, with no zero-point, thermal or entropy terms and no spin–orbit coupling. They hold for this slab and coverage, and the slab's size wasn't varied for this case."], "doubts": ["Semilocal DFT spreads an unpaired electron too widely, which usually lowers a radical's barriers, and can remove them."], "reacting_bonds": {"mechanism_searched": "The reacting Si atom takes F from the molecule, whose rest leaves as a radical. Its taking H instead wasn't searched, and may be easier.", "site_and_mechanism": "directly", "bonds_to_form": ["Si49–F87"], "bonds_to_break": ["F87–C84"]}, "outcome": "One saddle was found on the path.", "values": [{"quantity": "barrier", "definition": "The energy of the saddle less that of the path's start.", "eV": {"r²SCAN+rVV10": 0.93, "CCSD(T) on a cluster": 1.39, "HSE06-D3(BJ)": 1.18, "rev-vdW-DF2": 0.77, "RPBE": 0.93, "ωB97M-V on a cluster": 1.24}, "agreement": "The slab's 3 methods with dispersion span 0.41 eV, or 44% of r²SCAN+rVV10's value.", "zero_point_term_to_add_eV": {"r²SCAN+rVV10": -0.08}}, {"quantity": "saddle's energy from the gas", "definition": "The energy of the saddle less that of the reactants apart. It's negative where the saddle lies below the gas's level.", "eV": {"r²SCAN+rVV10": 0.78, "CCSD(T) on a cluster": 1.26, "HSE06-D3(BJ)": 1.05, "rev-vdW-DF2": 0.63, "RPBE": 1.02, "ωB97M-V on a cluster": 1.11}, "agreement": "The slab's 3 methods with dispersion agree on the sign, and span 0.42 eV, or 54% of r²SCAN+rVV10's value. RPBE, without dispersion, has the same sign as r²SCAN+rVV10.", "zero_point_term_to_add_eV": {"r²SCAN+rVV10": -0.06}}, {"quantity": "reverse barrier", "definition": "The energy of the saddle less that of the path's end.", "eV": {"r²SCAN+rVV10": 1.55, "CCSD(T) on a cluster": 1.97, "HSE06-D3(BJ)": 1.63, "rev-vdW-DF2": 1.23, "RPBE": 1.4, "ωB97M-V on a cluster": 1.83}, "agreement": "The slab's 3 methods with dispersion span 0.40 eV, or 26% of r²SCAN+rVV10's value.", "zero_point_term_to_add_eV": {"r²SCAN+rVV10": 0.06}}, {"quantity": "largest rise", "definition": "Each method's own largest rise from one state to a later one, between the reactants and the products, among the states that it calculated. In r²SCAN+rVV10 it's from the path's start to the saddle.", "eV": {"r²SCAN+rVV10": 0.93, "CCSD(T) on a cluster": 1.39, "HSE06-D3(BJ)": 1.18, "rev-vdW-DF2": 0.77, "RPBE": 1.02, "ωB97M-V on a cluster": 1.24}, "agreement": "The slab's 3 methods with dispersion span 0.41 eV, or 44% of r²SCAN+rVV10's value.", "zero_point_term_to_add_eV": {"r²SCAN+rVV10": -0.08}}, {"quantity": "adsorption energy", "definition": "The energy of the path's start less that of the reactants apart. It's negative where the gas binds, before it reacts. Only places near the reacting sites were searched.", "eV": {"r²SCAN+rVV10": -0.16, "CCSD(T) on a cluster": -0.13, "HSE06-D3(BJ)": -0.13, "rev-vdW-DF2": -0.14, "RPBE": 0.09, "ωB97M-V on a cluster": -0.13}, "agreement": "The slab's 3 methods with dispersion agree on the sign, and span 0.03 eV, or 19% of r²SCAN+rVV10's value. RPBE, without dispersion, has the opposite sign to r²SCAN+rVV10.", "zero_point_term_to_add_eV": {"r²SCAN+rVV10": 0.01}}, {"quantity": "reaction energy", "definition": "The energy of the products apart less that of the reactants apart. It's negative where the step releases energy. The surface after was relaxed from this path's end, and may not be in its lowest form.", "eV": {"r²SCAN+rVV10": -0.66, "CCSD(T) on a cluster": -0.6, "HSE06-D3(BJ)": -0.47, "rev-vdW-DF2": -0.49, "RPBE": -0.46, "ωB97M-V on a cluster": -0.6}, "agreement": "The slab's 3 methods with dispersion agree on the sign, and span 0.19 eV, or 29% of r²SCAN+rVV10's value. RPBE, without dispersion, has the same sign as r²SCAN+rVV10.", "zero_point_term_to_add_eV": {"r²SCAN+rVV10": -0.15}}, {"quantity": "reaction energy before anything leaves", "definition": "The energy of the path's end less that of the reactants apart.", "eV": {"r²SCAN+rVV10": -0.77, "CCSD(T) on a cluster": -0.71, "HSE06-D3(BJ)": -0.58, "rev-vdW-DF2": -0.6, "RPBE": -0.38, "ωB97M-V on a cluster": -0.71}, "agreement": "The slab's 3 methods with dispersion agree on the sign, and span 0.19 eV, or 25% of r²SCAN+rVV10's value. RPBE, without dispersion, has the same sign as r²SCAN+rVV10.", "zero_point_term_to_add_eV": {"r²SCAN+rVV10": -0.13}}, {"quantity": "desorption energy of what leaves", "definition": "The energy of the products apart less that of the path's end. It includes the surface's relaxation afterwards, and no barrier to it was searched for.", "eV": {"r²SCAN+rVV10": 0.12, "CCSD(T) on a cluster": 0.11, "HSE06-D3(BJ)": 0.12, "rev-vdW-DF2": 0.11, "RPBE": -0.08, "ωB97M-V on a cluster": 0.11}, "agreement": "The slab's 3 methods with dispersion agree on the sign, and span 0.01 eV, or 8% of r²SCAN+rVV10's value. RPBE, without dispersion, has the opposite sign to r²SCAN+rVV10.", "zero_point_term_to_add_eV": {"r²SCAN+rVV10": -0.02}}], "rate_constants": {"about": "log₁₀ of rates in s⁻¹ over one saddle at one site, by harmonic transition-state theory. Each takes its method's energies, and r²SCAN+rVV10's quantum vibrations of the atoms that the zero-point terms cover, with those under 50 cm⁻¹ raised to that. The spread is that of the methods with dispersion. It isn't the whole error, since tunnelling, other paths, anharmonic motion and the other atoms' entropy are left out. None is given where a barrier is too low for the theory, or from a molecule that the method binds by under 3kT. They haven't been checked against measurements, and aren't rates of growth or etching.", "tables": [{"of": "From the gas over the saddle. It's for a free site and an ideal gas at 1 Torr, and holds while adsorbed molecules mostly desorb again. None is given where they would mostly fill the site.", "rates": [{"celsius": 25, "log10_per_second": {"r²SCAN+rVV10": -10.3, "CCSD(T) on a cluster": -18.5, "HSE06-D3(BJ)": -14.9, "rev-vdW-DF2": -7.9, "RPBE": -14.4, "ωB97M-V on a cluster": -16.0}, "spread_in_decades": 10.6}, {"celsius": 250, "log10_per_second": {"r²SCAN+rVV10": -4.6, "CCSD(T) on a cluster": -9.3, "HSE06-D3(BJ)": -7.2, "rev-vdW-DF2": -3.2, "RPBE": -6.9, "ωB97M-V on a cluster": -7.8}, "spread_in_decades": 6.1}, {"celsius": 600, "log10_per_second": {"r²SCAN+rVV10": -1.3, "CCSD(T) on a cluster": -4.1, "HSE06-D3(BJ)": -2.9, "rev-vdW-DF2": -0.5, "RPBE": -2.7, "ωB97M-V on a cluster": -3.2}, "spread_in_decades": 3.6}]}, {"of": "From the path's start over the saddle. The molecule can desorb instead, so this doesn't rank gases by how readily they react.", "rates": [{"celsius": 25, "log10_per_second": {"r²SCAN+rVV10": -2.3, "CCSD(T) on a cluster": -10.1, "HSE06-D3(BJ)": -6.6, "rev-vdW-DF2": 0.3, "RPBE": null, "ωB97M-V on a cluster": -7.6}, "spread_in_decades": 10.4}, {"celsius": 250, "log10_per_second": {"r²SCAN+rVV10": 4.0, "CCSD(T) on a cluster": null, "HSE06-D3(BJ)": null, "rev-vdW-DF2": null, "RPBE": null, "ωB97M-V on a cluster": null}}]}, {"of": "Backwards from the path's end over the saddle. The molecule can desorb instead, so this doesn't rank gases by how readily they react.", "rates": [{"celsius": 25, "log10_per_second": {"r²SCAN+rVV10": -15.6, "CCSD(T) on a cluster": -22.8, "HSE06-D3(BJ)": -17.0, "rev-vdW-DF2": -10.3, "RPBE": null, "ωB97M-V on a cluster": -20.3}, "spread_in_decades": 12.5}]}]}, "notes": ["A separate search over sites and conformers found no product of this equation alone that lies more than 0.05 eV below this path's."], "states": {"about": "All of these are r²SCAN+rVV10's, unless a key names another method. An atom's number is its place in the cell, and a bonded neighbour is any atom within about 1.3 times the sum of the covalent radii, which at a saddle can be a mere contact. Energies count from the surface before the step, with any arriving gas far away. An imaginary wavenumber is from DFT's curvature along a direction that the optimiser's model gave, so its size is roughly a lower limit. Stiff vibrations are the harmonic ones above 1300 cm⁻¹, of the atoms around the reacting bonds alone. An atom's moment is that within its Voronoi cell. A slab's gap and edges are those of the whole thin slab at its k-points, surface states and underside included, so they aren't the material's own. Those points omit Γ, so they can overstate even the slab's gap, and serve only to compare states. Where a molecule has no bound empty level, its LUMO is a state of its box. The dipole is the whole cell's, and is positive where its positive end is on top. Bader's charges are left out where their basins were doubtful, and on a slab with covalent bonds between like atoms, where their signs can mislead. Hirshfeld's are on another scale, and are usually several times smaller. ", "in_order": [{"state": "the surface before the step", "is": "a minimum", "stiff_vibrations_per_cm": [2150, 2152], "bonded_neighbours_Å": {"Si49": "Si58 2.33, Si56 2.33, Si46 2.33"}, "hirshfeld_charges_e": {"Si49": 0.02}, "moments_muB": {"cell": 1.0, "Si49": 0.66}, "gap_eV": {"r²SCAN+rVV10": 1.21, "HSE06-D3(BJ)": 1.57}, "band_edges_from_the_vacuum_eV": {"r²SCAN+rVV10": {"highest_filled": -5.07, "lowest_empty": -3.87}, "HSE06-D3(BJ)": {"highest_filled": -5.28, "lowest_empty": -3.71}}, "dipole_e_Å": -0.01}, {"state": "the arriving gas", "is": "a molecule of CH₂F₂", "lengths_Å": {"F87–C84": 1.36}, "stiff_vibrations_per_cm": [1437, 1518, 3028, 3103], "bonded_neighbours_Å": {"C84": "H85 1.09, H86 1.09, F87 1.36, F88 1.36", "F87": "C84 1.36"}, "hirshfeld_charges_e": {"C84": 0.13, "F87": -0.12}, "homo_lumo_gap_eV": {"r²SCAN+rVV10": 8.4, "HSE06-D3(BJ)": 9.16}}, {"state": "the path's start", "is": "a minimum", "energy_eV": -0.16, "lengths_Å": {"Si49–F87": 5.35, "F87–C84": 1.36}, "stiff_vibrations_per_cm": [1435, 1509, 2149, 2152, 3022, 3099], "bonded_neighbours_Å": {"Si49": "Si58 2.33, Si56 2.33, Si46 2.33", "C84": "H86 1.09, H85 1.09, F87 1.36, F88 1.36", "F87": "C84 1.36"}, "hirshfeld_charges_e": {"Si49": 0.02, "C84": 0.13, "F87": -0.11}, "moments_muB": {"cell": 1.0, "Si49": 0.65}, "gap_eV": {"r²SCAN+rVV10": 1.2, "HSE06-D3(BJ)": 1.57}, "dipole_e_Å": 0.04}, {"state": "the saddle", "is": "a saddle", "energy_eV": 0.78, "lengths_Å": {"Si49–F87": 2.03, "F87–C84": 1.7}, "angles_deg": {"C84–F87–Si49": 177}, "imaginary_wavenumber_per_cm": 710, "stiff_vibrations_per_cm": [1477, 2140, 2143, 3103, 3245], "bonded_neighbours_Å": {"Si49": "F87 2.03, Si56 2.32, Si46 2.32, Si58 2.32", "C84": "H85 1.08, H86 1.08, F88 1.32, F87 1.70", "F87": "C84 1.70, Si49 2.03"}, "hirshfeld_charges_e": {"Si49": 0.08, "C84": 0.12, "F87": -0.14}, "moments_muB": {"cell": 1.0, "Si49": 0.35, "C84": 0.25}, "gap_eV": {"r²SCAN+rVV10": 0.88, "HSE06-D3(BJ)": 1.11}, "dipole_e_Å": 0.23}, {"state": "the path's end", "is": "a minimum", "energy_eV": -0.77, "lengths_Å": {"Si49–F87": 1.62, "F87–C84": 3.0}, "stiff_vibrations_per_cm": [1448, 2148, 2151, 3103, 3261], "bonded_neighbours_Å": {"Si49": "F87 1.62, Si56 2.34, Si58 2.34, Si46 2.35", "C84": "H86 1.08, H85 1.08, F88 1.34", "F87": "Si49 1.62"}, "hirshfeld_charges_e": {"Si49": 0.18, "C84": 0.01, "F87": -0.18}, "moments_muB": {"cell": 1.0, "C84": 0.73, "F88": 0.11}, "gap_eV": {"r²SCAN+rVV10": 1.84, "HSE06-D3(BJ)": 2.51}, "dipole_e_Å": -0.2}, {"state": "the surface after the step", "is": "a minimum", "lengths_Å": {"Si49–F87": 1.62}, "stiff_vibrations_per_cm": [2147, 2150], "bonded_neighbours_Å": {"Si49": "F87 1.62, Si58 2.34, Si56 2.34, Si46 2.35", "F87": "Si49 1.62"}, "hirshfeld_charges_e": {"Si49": 0.18, "F87": -0.19}, "gap_eV": {"r²SCAN+rVV10": 2.08, "HSE06-D3(BJ)": 2.51}, "band_edges_from_the_vacuum_eV": {"r²SCAN+rVV10": {"highest_filled": -5.45, "lowest_empty": -3.37}, "HSE06-D3(BJ)": {"highest_filled": -5.69, "lowest_empty": -3.18}}, "dipole_e_Å": -0.1}, {"state": "the leaving gas", "is": "a molecule of CH₂F", "stiff_vibrations_per_cm": [1449, 3118, 3280], "bonded_neighbours_Å": {"C84": "H86 1.08, H85 1.08, F88 1.34"}, "hirshfeld_charges_e": {"C84": 0.01}, "moments_muB": {"molecule": 1.0, "C84": 0.73, "F88": 0.11}, "homo_lumo_gap_eV": {"r²SCAN+rVV10": 3.52, "HSE06-D3(BJ)": 4.3}}]}, "structures": {"about": "Positions in Å of the reacting groups and the atoms that hold them, with the vacuum along +z. The minima and saddles are r²SCAN+rVV10's. The slab is periodic in its plane, so two bonded atoms may be printed a cell apart.", "the path's start": "Si46 5.77 2.71 12.96; Si49 5.77 4.12 14.82; Si56 3.84 5.42 14.88; Si58 7.69 5.43 14.88; C84 6.64 -0.25 18.53; H85 5.92 -0.05 17.72; H86 6.17 -0.63 19.44; F87 7.29 0.91 18.82; F88 7.55 -1.16 18.10", "the saddle": "Si46 5.77 2.72 12.97; Si49 5.76 4.11 14.82; Si56 3.85 5.42 14.87; Si58 7.68 5.42 14.88; C84 5.70 2.05 17.92; H85 5.86 1.05 17.54; H86 4.74 2.34 18.33; F87 5.72 2.96 16.49; F88 6.73 2.52 18.62", "the path's end": "Si46 5.77 2.72 12.95; Si49 5.76 4.10 14.84; Si56 3.83 5.43 14.87; Si58 7.69 5.43 14.88; C84 5.85 1.27 18.49; H85 5.86 0.37 17.90; H86 5.00 1.93 18.58; F87 5.75 3.14 16.15; F88 7.04 1.90 18.57"}, "run_times": ["search for the step's paths with the learned potential PET-MAD and D3(BJ) (88 atoms): 994 s on 16 vCPUs (AMD EPYC).", "starts for a second search with the learned potential PET-MAD and D3(BJ) (88 atoms): 358 s on 8 vCPUs (AMD EPYC).", "searches for saddles and their ends with a learned potential, and not DFT (88 atoms): 57 s on one shared H100.", "single points on a second search's paths with the learned potential PET-MAD and D3(BJ) (88 atoms): 67 s on 4 vCPUs (AMD EPYC).", "search for the lowest product with the learned potential PET-MAD and D3(BJ) (88 atoms): 144 s on 16 vCPUs (AMD EPYC).", "first guesses at the step's saddles with the learned potential PET-MAD and D3(BJ) (88 atoms): 288 s on 16 vCPUs (AMD EPYC).", "relaxations with a learned potential, and not DFT (84 atoms): 12 s on one shared H100.", "checks of the proposed structures with the learned potential PET-MAD and D3(BJ) (88 atoms): 53 s on 8 vCPUs (AMD EPYC).", "single points of a molecule or a capped cluster in HSE06-D3(BJ), ωB97M-V, r²SCAN+rVV10, in a triple-zeta basis, in PySCF, 7 runs (4 to 18 atoms): 19 to 441 s each on 8 vCPUs (AMD EPYC, Intel Xeon).", "CCSD(T) of a molecule or a capped cluster in a triple-zeta basis, with MP2 in a quadruple-zeta one, in PySCF, 4 runs (13 to 18 atoms): 196 to 2,218 s each on 16 vCPUs (AMD EPYC, Intel Xeon).", "CCSD(T) of a molecule or a capped cluster in a triple-zeta basis, with MP2 in a quadruple-zeta one, in PySCF, 3 runs (4 to 14 atoms): 20 to 78 s each on 8 vCPUs (AMD EPYC, Intel Xeon)."]}